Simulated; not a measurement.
{"what": "The least recoil energy that knocks Cl off a surface, as in sputtering and in the ion step of plasma atomic layer etching", "surface": "Si(100)-(2×1), with one H on each dimer atom, then modified (added HCl: 3 in the cell, or 2.5 per nm²)", "kick": "It's given to the Cl atom, along the outward normal.", "series": "Other records change the material, its ending, the modifier, its coverage, the kicked atoms or the angle.", "method": "Born–Oppenheimer molecular dynamics in plane-wave PAW DFT, with r²SCAN in VASP, a cutoff of 400 eV and no dipole correction. It has a shifted 2×2 mesh, Gaussian smearing of 0.08 eV, whose free energy it follows, and the PAW files Cl, H and Si.", "search": "The kicked atoms are given one common velocity, and the rest start still, at 0 K. Velocity Verlet moves them on VASP's forces, with no thermostat and a time step that keeps each move under about 0.1 Å. As bonds stretch, the electrons are solved again from spin-polarised starts, and a lower state is taken. A trial near the threshold then goes back to about where that state became the lower. The energy that it still gains is added to the outward motion of the kicked atoms and their ligands. A trial ends once the leading atom has turned back, or has come clear, with whatever it carries, by 2.5 Å more than the covalent radii's sum and at least 4 Å, or by 0.8 Å less once it's over the whole slab and pulled by under 0.2 eV/Å. One that does neither in 1.6 ps or 700 steps, or that nears the slab's next image, counts as not leaving. One that is clear counts as leaving if it has energy to spare. That is its kinetic energy along the normal, less the binding that remains and the numerical drift of the total energy, of which a hot molecule, or one with atoms that weren't kicked, is charged only its rise's share. The binding comes from the slab and the fragment calculated apart, each neutral and as it stands. Kicks are tried until one that takes it off and one that doesn't lie within 6%. That assumes that a stronger kick never does less, which can fail where the atom runs into others or can take them with it. Where that seemed likely, a weaker kick was tried too.", "limits": "This is one site and one direction, and counts only the first flight. What leaves is taken to be neutral, and the electrons stay in their lowest state that was found. Their total spin is free to change, which a real flight may be too quick for, and would then cost more. There are no vibrations, which would spread the threshold, and no spin–orbit coupling, which would lower it for a heavy open-shell atom. It isn't the ion energy at which sputtering begins, since an ion passes on only part of its energy, and that has to be turned outwards.", "check_against_measurements": "Three thresholds in r²SCAN were checked against electron-beam damage. A threshold's largest part is the energy to free an atom, which was checked by 24 elements' cohesive energies, without zero-point or spin–orbit terms. In r²SCAN those are a mean of 0.36 eV (6%) off, and the differences between elements 0.51 eV (25%), of which 94% have the right sign. The three thresholds meet the marks that were set beforehand, but those differences miss theirs, of 20%, so a comparison between elemental solids is rough. Its bonds to other elements weren't checked.", "slab": "Cl₃H₂₇Si₅₆, over 118 Å². The slab was cut from the bulk crystal, with 7 atomic layers and an H-capped back. The lowest 2 layers and their H are held. Of the surface before its modification: This is the flat monohydride, whereas a wafer that was last cleaned in HF is rougher and richer in H. The modified layer is the lowest, in r²SCAN+rVV10 in our DFT code, of those that learned potentials proposed after 4,594 trial structures. A plasma leaves a layer that is less ordered, and often thicker. Its lattice is r²SCAN+rVV10's, from our DFT code. Its free atoms were relaxed in r²SCAN in VASP, to a largest force of 0.04 eV/Å.", "threshold_in_r²SCAN": {"eV": 4.67, "between_eV": [4.542, 4.792], "found": "as the middle of those two kicks, to within 2.7%", "the_Cl_leaves_just_above_it_as": "Cl₂(SiH)"}, "the_kicked_atoms": {"about": "In r²SCAN, before the kick. Bonds are judged by distance, up to 1.25 times the covalent radii's sum, but none is counted between a compound's cations, and only one for an H on a non-metal. Bader's charges scatter by about 0.1 e between like atoms, and divide a bond between the host's own atoms unreliably.", "kicked_mass_Da": 35.5, "depth_of_the_Cl_under_the_highest_atom_Å": 0.0, "bonds_to_the_rest_Å": {"Cl–Si": [2.05]}, "Bader_charges_e": {"the_kicked_Cl": -0.75, "mean_of_the_atoms_that_hold_it": {"Si": 1.83}}, "the_slab's_gap_on_these_k_points_eV": 1.88}, "frozen_removal_energy": {"about": "The energy to take the kicked atoms far away with every atom frozen, theirs and the slab's, as single points on the r²SCAN structure. The slab and the free atoms are each neutral, and each the lowest that a few starting spins led to. The other methods start from r²SCAN's electronic states, and only rVV10 has long-range dispersion. Nothing relaxes, so it's more than a desorption energy.", "eV": {"r²SCAN": 4.5, "r²SCAN+rVV10": 4.59, "PBEsol": 4.78, "RPBE": 4.25, "HSE06": 4.51}, "the_methods": "agree that it costs energy", "spread_eV": 0.53, "spread_%_of_r²SCAN's": 11.8, "moments_in_r²SCAN_μB": {"free Cl": 1, "the slab that is left": 1.0}}, "the_slowest_flight_that_left": {"about": "The rise, the kinetic energy and the pull are along the normal, for the centre of mass of the kicked atoms with any ligands that hung on them, less any that have broken away. Their moment is that within the PAW spheres, which hold only part of it.", "columns": ["fs", "rise_Å", "kinetic_energy_eV", "the_cell's_potential_energy_eV", "pull_back_eV_per_Å", "moment_μB"], "rows": [[10.2, 0.51, 4.23, 0.51, 1.92, 0.0], [22.09, 1.04, 3.03, 1.38, 2.48, 0.0], [35.26, 1.51, 1.82, 2.09, 2.61, 0.0], [57.26, 2.03, 0.46, 2.79, 2.69, 0.0], [118.86, 2.52, 0.17, 3.38, 1.75, 0.05], [190.52, 3.02, 0.4, 3.36, 2.09, 0.08]], "hardest_pull_eV_per_Å": 2.73, "at_a_rise_of_Å": 2.12, "as_Cl₂(SiH)_comes_clear": {"angle_from_the_normal_deg": 47, "kinetic_energy_of_its_sideways_motion_eV": 0.13, "kinetic_energy_of_its_rotation_and_vibration_eV": 0.76, "kinetic_energy_of_the_slab_eV": 0.31, "largest_move_of_an_atom_of_the_slab_Å": 0.25}}, "least_energy_of_a_particle_that_could_give_the_kick": {"about": "By the kinematics of one elastic head-on collision, from the r²SCAN threshold. They hold only for one direct hit from behind the atom, as by an electron that has crossed a thin foil, and aren't thresholds for a plasma's ions.", "an_ion_eV": {"He": 12.8, "Ne": 5.05, "Ar": 4.68, "Kr": 5.59, "Xe": 6.97}, "an_electron_keV": 70.5}, "tests_of_the_method": {"The frozen removal energy in r²SCAN on a Γ-centred 3×3 mesh": {"eV": 4.5, "difference_eV": 0.0, "difference_%": 0.0}}, "structure": {"about": "In Å, with atoms counted from 0.", "cell": [[10.872, 0.0, 0.0], [0.0, 10.872, 0.0], [0.0, 0.0, 26.2]], "symbols": ["Si", "Si", "Si", "Si", "Si", "Si", "Si", "Si", "Si", "Si", "Si", "Si", "Si", "Si", "Si", "Si", "H", "H", "H", "H", "H", "H", "H", "H", "H", "H", "H", "H", "H", "H", "H", "H", "Si", "Si", "Si", "Si", "Si", "Si", "Si", "Si", "Si", "Si", "Si", "Si", "Si", "Si", "Si", "Si", "Si", "Si", "Si", "Si", "H", "Si", "Si", "Si", "Si", "Si", "Si", "Si", "Si", "Si", "Si", "Si", "Si", "Si", "Si", "Si", "Si", "Si", "Si", "Si", "Si", "H", "H", "H", "H", "H", "H", "H", "Cl", "H", "Cl", "H", "H", "Cl"], "positions": [[5.436, 5.436, 2.928], [8.154, 8.154, 2.928], [5.436, 0.0, 2.928], [8.154, 2.718, 2.928], [0.0, 5.436, 2.928], [2.718, 8.154, 2.928], [0.0, 0.0, 2.928], [2.718, 2.718, 2.928], [9.513, 6.795, 4.287], [1.359, 9.513, 4.287], [9.513, 1.359, 4.287], [1.359, 4.077, 4.287], [4.077, 6.795, 4.287], [6.795, 9.513, 4.287], [4.077, 1.359, 4.287], [6.795, 4.077, 4.287], [4.63, 4.63, 2.006], [6.242, 6.242, 2.006], [7.348, 7.348, 2.006], [8.959, 8.959, 2.006], [4.632, 10.068, 2.0], [6.239, 0.804, 2.0], [7.35, 1.914, 2.0], [8.957, 3.522, 2.0], [0.804, 6.239, 2.0], [10.068, 4.632, 2.0], [3.522, 8.957, 2.0], [1.914, 7.35, 2.0], [0.806, 0.806, 2.006], [10.066, 10.066, 2.006], [1.912, 1.912, 2.006], [3.524, 3.524, 2.006], [8.16, 5.418, 5.64], [0.014, 8.153, 5.64], [8.145, 0.022, 5.645], [10.864, 2.736, 5.645], [1.36, 6.796, 7.028], [4.081, 9.508, 7.043], [1.383, 1.387, 6.964], [4.052, 4.039, 6.984], [-0.023, 5.474, 8.411], [2.714, 8.143, 8.416], [0.045, 0.045, 8.305], [2.708, 2.703, 8.387], [4.141, 6.766, 9.722], [6.867, 9.432, 9.698], [4.005, 1.274, 9.748], [6.828, 4.189, 9.729], [2.683, 5.497, 11.045], [5.954, 7.659, 10.948], [2.785, -0.194, 11.089], [-0.506, 8.652, 10.932], [3.738, -1.197, 11.643], [13.607, -0.006, 5.647], [5.441, 2.701, 5.65], [13.578, -5.44, 5.649], [16.291, -2.713, 5.639], [6.796, 1.364, 7.053], [9.509, 4.077, 7.046], [6.769, -4.104, 6.951], [9.536, -1.326, 6.959], [5.454, -0.02, 8.425], [8.159, 2.72, 8.441], [5.406, -5.48, 8.302], [8.152, -2.716, 8.221], [9.57, 1.329, 9.742], [12.216, 4.087, 9.73], [9.443, -3.98, 9.702], [12.172, -1.344, 9.72], [8.662, -0.513, 10.911], [10.789, 2.819, 11.091], [7.687, -4.881, 10.947], [7.997, -0.029, 13.088], [2.131, 0.489, 12.231], [11.559, 2.146, 12.161], [9.811, 3.744, 11.731], [12.671, 6.423, 11.808], [5.59, -2.835, 12.342], [-0.161, 8.283, 12.335], [8.059, -5.249, 12.341], [3.725, 4.394, 12.459], [4.803, -8.773, 10.68], [9.562, 0.745, 14.166], [7.49, -1.194, 13.842], [6.034, 3.405, 10.699], [6.479, 1.355, 13.038]], "held_atoms": [0, 1, 2, 3, 4, 5, 6, 7, 8, 9, 10, 11, 12, 13, 14, 15, 16, 17, 18, 19, 20, 21, 22, 23, 24, 25, 26, 27, 28, 29, 30, 31], "kicked_atoms": [82], "direction_of_the_kick": [0, 0, 1], "moves_of_over_0.2_Å_by_the_end_of_the_trial_at_4.792_eV": {"H 52": [0.01, 0.16, 0.19], "Si 72": [-0.88, -0.2, 2.27], "H 74": [-0.03, 0.14, 0.16], "Cl 82": [-2.54, -1.38, 3.13], "H 83": [-1.68, 0.51, 0.99], "Cl 85": [1.18, 0.21, 1.22]}}, "run_times": ["r²SCAN relaxation in VASP (86 atoms): 335 s on 32 vCPUs (Intel Xeon).", "single point in VASP (r²SCAN), 9 runs (82 to 86 atoms): 70 to 437 s each on 32 vCPUs (AMD EPYC, Intel Xeon).", "single points of a free atom or molecule in VASP, in several spin states (r²SCAN), 6 runs (1 to 4 atoms): 31 to 88 s each on 16 vCPUs (AMD EPYC, Intel Xeon).", "a leg of a r²SCAN trajectory in VASP, 12 runs (86 atoms): 1,305 to 4,900 s each on 32 vCPUs (AMD EPYC, Intel Xeon).", "single points in VASP (r²SCAN, r²SCAN+rVV10, PBEsol, RPBE), 2 runs (85 to 86 atoms): 167 to 398 s each on 32 vCPUs (AMD EPYC).", "single points of a free atom or molecule in VASP, in several spin states (r²SCAN, r²SCAN+rVV10, PBEsol, RPBE) (1 atoms): 41 s on 16 vCPUs (AMD EPYC).", "r²SCAN single point in VASP, with Bader's charges by critic2 (86 atoms): 189 s on 32 vCPUs (AMD EPYC).", "single points in VASP (r²SCAN, HSE06), 2 runs (85 to 86 atoms): 571 to 1,141 s each on 32 vCPUs (Intel Xeon).", "single points of a free atom or molecule in VASP, in several spin states (r²SCAN, HSE06) (1 atoms): 42 s on 16 vCPUs (Intel Xeon)."]}